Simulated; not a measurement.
{"formula": "KSi2P3", "space_group": "C2/c", "property": "point defect", "of": {"defect": "Al on Si's site", "site": ["Si", "8f", 0.2481, 0.1876, 0.75]}, "method": {"name": "HSE06 supercell at one k-point, with the atoms held where r²SCAN left them after a search in PBEsol, and corrected for its size", "program": "VASP 6.6.1, with our DFT code for the band gap and the permittivities, and pydefect 0.10.1 for the correction", "known_error": "Only two deep acceptors' levels were checked, which were 0.06 and 0.13 eV deeper than measured."}, "notes": ["Charges from +1 to −1 were calculated, in a supercell of 96 atoms whose images lie 10.2 Å apart. There, at one mean-value k-point, away from Γ, VASP relaxed ten defect structures with PBEsol, and then, with r²SCAN, the best at each charge that the defect held. A relaxation stops, often at its first step in the second functional, once it is predicted to gain under 4 meV more in the first or 8 meV in the second, and that gain is counted. One that runs out of steps may have up to 50 meV left. The size correction (after Kumagai and Oba) uses a static permittivity of 8.9 to 11.3 by axis. Of three sites it is on the one that is lowest at a charge of −1, by 0.01 and 0.47 eV in PBEsol. Its other charges were started only there, and on another site its levels may differ. Of the five sites that Si has, only three were calculated.", "The remaining notes are on the crystal's structure and ground state.", "The gap in r²SCAN is typically 20 to 30% too narrow, by our tests."], "caution": "Some of these results are doubtful; see the notes after them.", "structure": {"cell": {"a": 10.17, "b": 10.169, "c": 21.15, "beta": 96.91}, "sites": [["K", "8f", 0.0791, 0.1877, 0.0678], ["K", "8f", 0.1703, 0.4371, 0.432], ["Si", "4e", 0, 0.0605, 0.25], ["Si", "4e", 0, 0.5643, 0.25], ["Si", "8f", 0.0311, 0.1876, 0.874], ["Si", "8f", 0.2191, 0.4376, 0.6265], ["Si", "8f", 0.2481, 0.1876, 0.75], ["P", "8f", 0.0786, 0.3129, 0.5637], ["P", "8f", 0.1019, 0.4306, 0.185], ["P", "8f", 0.1155, 0.0554, 0.6838], ["P", "8f", 0.1345, 0.1942, 0.3151], ["P", "8f", 0.1487, 0.3197, 0.8162], ["P", "8f", 0.1719, 0.0624, 0.9364]], "relaxed_in": "r²SCAN", "starting_structure": "a measured one from the Crystallography Open Database"}, "values": {"stable_charges": null, "transition_levels": null}, "ground_state": {"method": "r²SCAN", "program": "our DFT code", "energy_above_hull_meV_per_atom": 0, "magnetic_order": "none"}, "notes_on_the_results": {"notes": ["VASP then ran HSE06 on three of the defect's structures and on the perfect cell, with the atoms held. Those are the states that were stable in r²SCAN or might become so, and the hybrid hasn't tested any other charge. The valence-band top is the perfect cell's highest level, moved by r²SCAN's step from its k-point to the true top, and the gap of 1.7 eV is HSE06's by our DFT code.", "Its levels in HSE06 aren't settled, since not every run finished soundly.", "Counting from the valence-band top, the study from r²SCAN's energies, in the same gap, has (0/−1) at 0.22 eV.", "These further numbers aren't settled. By HSE06's own states, at 0 and −1, (0/−1) lies 0.34 eV above the valence-band top. The energy of so spread a hole depends on the cell. At its one k-point, the perfect crystal's highest filled level lies 0.01 eV below the valence-band top, and the hole gains up to 0.06 eV by exchange with itself."]}, "run_times": {"this_property": ["Our DFT code, r²SCAN single point (48 atoms, 15 k-points): 9 s on 16 vCPUs (AMD EPYC).", "Our DFT code, HSE06 single point with band energies (48 atoms, 9 k-points, bands at 1 k-point): 3.2 min on 32 vCPUs (Intel Xeon).", "Our DFT code, r²SCAN single point with band energies (48 atoms, 18 k-points, bands at 4 k-points): 28 s on 4 vCPUs (Intel Xeon 6975P-C).", "Our DFT code, r²SCAN DFPT Γ-point phonons, permittivity and Born charges with their ground state (48 atoms, 24 k-points, further k-points of its own for the field's response): 5.1 min on 16 vCPUs (AMD EPYC).", "pydefect, finite-size charge corrections, 11 runs: 2 to 6 s each on 4 vCPUs, summing to 34 s.", "Its runs, timed or not, include those on the perfect crystal, and the semilocal search for the defect's structures."]}}